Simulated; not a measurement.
{"formula": "Ba3Pd2P3", "space_group": "Cmcm", "property": "plasma frequency and Fermi velocity", "method": {"name": "r²SCAN+rVV10", "program": "The DFT code and BoltzTraP2 26.3.1", "known_error": "In our tests on 28 metals, its plasma frequencies missed the measured ones by 13% in the median and were mostly too high, most of all in the magnets Fe and FeSn, at 1.7 and 2.6 times the measured."}, "notes": ["BoltzTraP2 interpolated the bands from 258 irreducible k-points. The sums over the Fermi surface are at 300 K, without spin–orbit coupling. The plasma frequency is Drude's, unscreened. All electrons are taken to have one mean free path λ, which isn't calculated. Correlations that make electrons heavier are left out."], "structure": {"cell": {"a": 4.298, "b": 11.578, "c": 16.11}, "sites": [["Ba", "4c", 0, 0.0418, 0.25], ["Ba", "8f", 0, 0.343, 0.0949], ["Pd", "8f", 0, 0.3704, 0.6182], ["P", "4c", 0, 0.747, 0.25], ["P", "8f", 0, 0.0663, 0.0511]], "relaxed_in": "r²SCAN+rVV10", "starting_structure": "a calculated one from the Alexandria database"}, "values": {"plasma_frequency_eV": 2.03, "rms_fermi_velocity_1e5_m_per_s": 3.94, "resistivity_times_mean_free_path_1e-16_ohm_m2": 51.3, "lowest_plasma_frequency_eV": 0.46, "highest_plasma_frequency_eV": 3.02, "resistivity_times_mean_free_path_along_best_axis_1e-16_ohm_m2": 24.2, "resistivity_times_mean_free_path_along_worst_axis_1e-16_ohm_m2": 488}, "ground_state": {"method": "r²SCAN+rVV10", "program": "dft", "energy_above_hull_meV_per_atom": 65, "magnetic_order": "none"}, "notes_on_the_results": {"notes": ["The plasma frequency is 3.02 eV along a, 1.73 along c and 0.46 along b, with a root mean square of 2.03. On their own k-mesh, these sums have 0.25 states per eV and atom at the Fermi level.", "The resistivity times λ is 24.2 × 10⁻¹⁶ Ω m² along a, 66.7 along c and 488 along b, with a harmonic mean of 51.3."]}, "run_times": {"this_property": ["r²SCAN+rVV10 single point with band energies, 5 runs (16 atoms, 120 k-points): from 9 s (bands at 50 k-points) to 34 s (bands at 320 k-points) on 16 vCPUs (AMD EPYC), summing to 96 s.", "BoltzTraP2, band interpolation and Boltzmann transport, 3 runs (16 atoms, 6 bands): from 3 s (258 irreducible k-points) to 5 s (50 irreducible k-points) on 4 vCPUs (AMD EPYC), summing to 12 s.", "Together these used 26 vCPU-minutes."]}}